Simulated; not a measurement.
{"fragment": "cyclo[C(CH3)CCCHCH(O)]", "formula": "C6H5O", "face": "Ir(100)", "about": "Part of a network of reactions for the thermal atomic layer deposition of Ir on itself. The slab was cut from the crystal at rev-vdW-DF2's lattice (a = 3.859 Å), and is 7.7 Å thick, with its lowest 60% of atoms held. In rev-vdW-DF2 its surface energy is 22% above that of the lowest face that was tried, (111). In rev-vdW-DF2's tests of this slab with Cl, CO and an adatom, a finer k-mesh than the energies' moved an energy of adsorption by up to 0.009 eV (0.5%), a wider cell (where the site was the same) by 0.02 eV (0.9%), and more held layers by 0.06 eV (3.3%), where the percentages are of those energies' mean size. This face is as it was cut. A real clean Ir(100) takes on a denser, nearly hexagonal top layer, which many adsorbates undo, and which wasn't calculated.", "method": "Plane-wave PAW DFT. rev-vdW-DF2 made the structures and vibrations, from starts that learned potentials proposed, and r²SCAN+rVV10, optB88-vdW and RPBE are single points on those structures. optB88-vdW is close kin to rev-vdW-DF2, so their agreement shows little, and RPBE has no dispersion, so it binds large fragments too weakly. A star marks what is adsorbed. Each fragment is alone in its cell on a clean face, where a film that grows is crowded and rough. Energies are electronic, with no zero-point energy unless they say so. The slab is Ir80, with its lowest 48 atoms held, in a cell of 1.19 nm² by 25 Å, with a dipole correction. Its k-mesh is 2×2 shifted for structures and 3×3 shifted for energies, which are extrapolated from a Gaussian smearing of 0.2 eV. Each energy had a search for lower electronic states. rev-vdW-DF2's also tested for a magnet, and the other methods have spin only where it found one. Free molecules and solids were relaxed in rev-vdW-DF2 too, in cells and meshes of their own, and each method has one cutoff for them and the slab. Atoms count as bonded within 1.22 times the sum of their covalent radii plus 0.1 Å, and hollows of different stacking aren't told apart. Wavenumbers are with the slab held still, so by the reduced mass the stretch of a bond to one of its atoms is too low, by up to about half where that atom is much the lighter.", "search": "The learned potential PET-MAD relaxed 112 starts, which were made by docking it at random sites. It then tried 96 changes to the lowest. Another learned potential relaxed 144 more starts. DFT relaxed 2 of the proposed structures.", "known_errors": ["Against 9 binding energies of H, O and small molecules on Ru, Rh and Ir, derived from measurements, the mean absolute error was 0.33 eV (29% of the mean size) in rev-vdW-DF2, 0.49 (43%) in r²SCAN+rVV10, 0.33 (29%) in optB88-vdW and 0.29 (25%) in RPBE. In rev-vdW-DF2, all of them were too strong. RPBE's error is mostly that of NH₃ and two alkanes, which it binds too weakly or not at all. In rev-vdW-DF2, 7 differences between them of over 0.2 eV (0.61 on average) were 25% off, and 100% had the right sign. So rev-vdW-DF2 missed our pass mark (0.2 eV and 25%, with differences under 50% off and 85% right in sign). Trends between faces are barely tested. No measured case had a halogen, a precursor or a large ligand, or was on Mo or a compound.", "A random 75 early fragments were searched again, about three times as hard and from another seed. In rev-vdW-DF2 that found a state over 0.1 eV lower (3% of a mean formation energy) in 6 of them, by at most 0.8 eV. The larger ones among them had had about 50 to 65 starts on PET-MAD, where later ones have 112."], "first_starts_that_became_something_else_on_PET-MAD": {"cyclo[C(CH3)C(O)CHCC]* + H*": 8, "[CH3][C]12[C][C][CH][CH]1[O]2*": 3, "cyclo[C(CH3)CCCCH(O)]* + H*": 1, "CH3CCCCHCHO*": 1, "others": 2}, "formation_energy_eV": {"reaction": "6 CH4(g) + H2O(g) → cyclo[C(CH3)CCCHCH(O)]* + 10.5 H2(g)", "rev-vdW-DF2": 5.82, "r²SCAN+rVV10": 6.4, "optB88-vdW": 5.92, "RPBE": 8.38, "range": "2.56 eV, 39% of their mean size (0.58 eV without RPBE)", "signs": "agree"}, "in_rev-vdW-DF2": {"bonded": "C to 1 Ir (×2); C to 2 Ir (×2); O to 2 Ir", "bonds_to_the_slab_Å": {"C5–Ir(s)": [2.11], "C6–Ir(s)": [2.07, 2.15], "C7–Ir(s)": [2.06, 2.16], "C8–Ir(s)": [2.1], "O12–Ir(s)": [2.2, 2.21]}, "own_bonds_Å": {"C1–C5": 1.5, "C5–C6": 1.47, "C6–C7": 1.46, "C7–C8": 1.47, "C5–C10": 1.56, "C8–C10": 1.54, "C10–O12": 1.5}, "bader_charge_e": -0.89, "bader_charges_e": {"C1": 0.03, "C5": -0.07, "C6": -0.23, "C7": -0.23, "C8": -0.1, "C10": 0.4, "O12": -0.87}, "work_function_eV": {"clean": 5.81, "with_it": 5.09}, "d_band_centre_of_the_bonded_atoms_when_clean_eV": -2.02, "largest_move_of_a_slab_atom_Å": 0.14, "wavenumbers_cm-1": "140 154 227 229 253 306 325 413 444 460 502 553 590 667 757 770 821 859 905 941 998 1026 1112 1124 1170 1222 1247 1280 1350 1409 1420 2903 2929 2967 3000 3075", "poses_and_their_eV_above_it_on_the_structures_mesh": [["C to 1 Ir (×2); C to 2 Ir (×2); O to 2 Ir", 0.0], ["C to 1 Ir (×2); C to 2 Ir (×2); O to 2 Ir", 0.67]], "structure_Å": "C1 0.00 0.00 2.95; H2 0.80 -0.68 2.63; H3 -0.26 -0.25 4.00; H4 0.38 1.03 2.94; C5 -1.22 -0.15 2.09; C6 -1.71 -1.41 1.50; C7 -3.17 -1.41 1.49; C8 -3.65 -0.14 2.05; H9 -4.59 -0.03 2.60; C10 -2.45 0.75 2.41; H11 -2.45 1.05 3.47; O12 -2.44 2.08 1.70; Ir(s) -1.01 -0.04 -0.01; Ir(s) -1.04 -2.81 0.13; Ir(s) -3.83 -2.81 0.13; Ir(s) -3.87 -0.04 -0.03; Ir(s) -1.04 2.62 0.09; Ir(s) -3.84 2.62 0.09"}, "run_times": ["a search for a fragment's poses with the learned potential PET-MAD (92 atoms): 716 s on 16 vCPUs (AMD EPYC).", "relaxations with a learned potential, and not DFT (92 atoms): 26 s on one shared H100.", "rev-vdW-DF2 relaxation of a slab, 3 runs (80 to 92 atoms): 58 to 123 s each on 16 vCPUs (AMD EPYC, Intel Xeon).", "rev-vdW-DF2 single point on a slab, with a search for lower electronic states, 3 runs (80 to 92 atoms): 29 to 641 s each on 16 vCPUs (AMD EPYC).", "r²SCAN+rVV10 single point on a slab, with a search for lower electronic states, 2 runs (80 to 92 atoms): 193 to 477 s each on 16 vCPUs (AMD EPYC, Intel Xeon).", "optB88-vdW single point on a slab, with a search for lower electronic states, 2 runs (80 to 92 atoms): 49 to 150 s each on 16 vCPUs (AMD EPYC, Intel Xeon).", "RPBE single point on a slab, with a search for lower electronic states, 2 runs (80 to 92 atoms): 56 to 61 s each on 16 vCPUs (AMD EPYC).", "rev-vdW-DF2 force constants of an adsorbate by finite differences in the DFT code, 2 runs (92 atoms): 827 to 1,121 s each on 16 vCPUs (AMD EPYC, Intel Xeon)."]}